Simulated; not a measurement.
{"formula": "Ca3Rh2Pd2As4", "space_group": "P-3m1", "property": "electric field gradients and quadrupole couplings", "method": {"name": "r²SCAN", "program": "dft", "known_error": "In our tests on 74 crystals, 83 quadrupole couplings of various elements lay typically 10% from the measured ones, and within 25% four times in five, though small ones can be far off."}, "notes": ["The gradients are for atoms at rest. Vzz is the tensor's principal value of largest size. A coupling is the size of eQVzz/h, for the isotope's tabulated quadrupole moment Q (Stone, IAEA, INDC(NDS)-0833, 2021). A site's number counts its element's sites in the structure's order."], "caution": "Some of these results are doubtful; see the notes after them.", "values": {"sites": {"Ca1": {"Vzz_1e21_V_per_m2": -0.54, "asymmetry": 0.0, "isotope": "43Ca", "quadrupole_coupling_size_MHz": 0.529, "highest_NQR_line_MHz": 0.113}, "Ca2": {"Vzz_1e21_V_per_m2": -0.3, "asymmetry": 0.0, "isotope": "43Ca", "quadrupole_coupling_size_MHz": 0.297, "highest_NQR_line_MHz": 0.064}, "Rh": {"Vzz_1e21_V_per_m2": 1.47, "asymmetry": 0.0}, "Pd": {"Vzz_1e21_V_per_m2": null}, "As1": {"Vzz_1e21_V_per_m2": -6.11, "asymmetry": 0.0, "Vzz_axis": "along c", "isotope": "75As", "quadrupole_coupling_size_MHz": 46.0, "highest_NQR_line_MHz": 23.0}, "As2": {"Vzz_1e21_V_per_m2": -2.0, "asymmetry": 0.0, "Vzz_axis": "along c (towards a neighbouring Rh)", "isotope": "75As", "quadrupole_coupling_size_MHz": 15.0, "highest_NQR_line_MHz": 7.51}}}, "structure": {"cell": {"a": 4.163, "c": 15.082}, "sites": [["Ca", "1a", 0, 0, 0], ["Ca", "2c", 0, 0, 0.2736], ["Rh", "2d", "1/3", "2/3", 0.4394], ["Pd", "2d", "1/3", "2/3", 0.8605], ["As", "2d", "1/3", "2/3", 0.1387], ["As", "2d", "1/3", "2/3", 0.598]], "relaxed_in": "r²SCAN", "starting_structure": "a calculated one from the Alexandria database"}, "ground_state": {"method": "r²SCAN", "program": "dft", "energy_above_hull_meV_per_atom": 36, "magnetic_order": "none"}, "notes_on_the_results": {"notes": ["In 10²¹ V/m², Vzz comes out as +7.87 (asymmetry 0.00) at Pd. That isn't given as a value, since it's what is left of large parts that cancel, on which our codes have disagreed.", "At As1, a coarser mesh of k-points changes the gradient by 15%.", "At As2, a coarser mesh of k-points changes the gradient by 11%.", "By Löwdin's projections, As1's p orbital along the axis of Vzz holds 1.46 electrons, and the two across it 1.28 each on average; As2's p orbital along the axis of Vzz holds 1.22 electrons, and the two across it 1.20 each on average. These counts move charge from anions to cations, so they compare only between sites with like neighbours, and to about 0.03 electron. In our tests an imbalance of under 0.2 electron followed the gradient poorly.", "At Ca1, Ca2 and Rh, a coarser mesh of k-points may change the gradient by up to a quarter, or by 0.04 × 10²¹ V/m² where it is small."]}, "run_times": {"this_property": ["r²SCAN single point with electric field gradients (11 atoms, 972 k-points): 13 s on 16 vCPUs (AMD EPYC).", "r²SCAN single point with electric field gradients (11 atoms, 576 k-points): 30 s on 4 vCPUs (AMD EPYC).", "r²SCAN single point (11 atoms, 576 k-points): 43 s on 4 vCPUs (AMD EPYC).", "Together these used 8.3 vCPU-minutes."]}}